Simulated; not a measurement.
{"formula": "BaBPO5", "space_group": "P3_221", "property": "point defect", "of": {"defect": "C on O's site", "site": ["O", "6c", 0.1391, 0.3216, 0.9633]}, "method": {"name": "r²SCAN supercell at one k-point, searched from several starting structures in PBEsol, relaxed in VASP, given its energies by single points in our DFT code, corrected for its size, and set against HSE06's band edges", "program": "VASP 6.6.1 for the supercells' structures, with our DFT code for their energies, our DFT code for the band edges and the permittivity, and pydefect 0.10.1 for the correction", "known_error": "Twenty-four acceptors' levels were 0.26 eV from measured ones on average, and mostly too deep; formation energies were 0.5 eV off for Schottky and Frenkel pairs, nearly all in halides, and a like calculation of neutral oxygen vacancies was 0.8 eV off. All those tests but the oxygen vacancies' had VASP's energies for the supercells, and not our DFT code's. The cells weren't relaxed again in our DFT code, which would usually change the energies only slightly."}, "notes": ["Charges from +2 to −2 were calculated, in a supercell of 72 atoms whose images lie 10.0 Å apart. There, at one mean-value k-point, away from Γ, VASP relaxed 19 defect structures with PBEsol, and then, with r²SCAN, the best at each charge that the defect held. A relaxation stops, often at its first step in the second functional, once it is predicted to gain under 4 meV more in the first or 8 meV in the second, and that gain is counted. One that runs out of steps may have up to 50 meV left. The size correction (after Kumagai and Oba) uses a static permittivity of 7.8. Of three sites it is on the one that is lowest at a charge of −2, by 1.52 and 1.60 eV in PBEsol. Its other charges were started only there, and on another site its levels may differ.", "The remaining notes are on the crystal's structure and ground state.", "The gap in r²SCAN is typically 20 to 30% too narrow, by our tests."], "caution": "Some of these results are doubtful; see the notes after them.", "structure": {"cell": {"a": 7.136, "c": 6.996}, "sites": [["Ba", "3a", 0.3939, 0, "2/3"], ["B", "3a", 0.9069, 0, "2/3"], ["P", "3b", 0.3891, 0, "1/6"], ["O", "3b", 0.9596, 0, "1/6"], ["O", "6c", 0.1391, 0.3216, 0.9633], ["O", "6c", 0.1433, 0.5702, 0.7006]], "relaxed_in": "r²SCAN", "starting_structure": "a measured one from the Crystallography Open Database"}, "values": {"host_band_gap_eV": 7.53, "stable_charges": null, "transition_levels": [{"charges": "+2/+1", "above_valence_band_eV": 1.74, "below_conduction_band_eV": 5.79}, {"charges": "+1/0", "above_valence_band_eV": null, "below_conduction_band_eV": null}, {"charges": "0/-1", "above_valence_band_eV": null, "below_conduction_band_eV": null}, {"charges": "-1/-2", "above_valence_band_eV": 4.88, "below_conduction_band_eV": 2.65}], "formation_energy_with_fermi_level_at_valence_band_top_eV": {"+2": -0.41, "+1": null, "0": null, "-1": 7.56, "-2": 12.44}, "formation_energy_with_fermi_level_in_mid_gap_eV": null, "growth_for_these_energies": {"favours_the_defect": "most", "chemical_potentials_from_elements_at_0_K_eV": {"C": 0.0, "O": -3.67}, "in_equilibrium_with": ["elemental C", "elemental P", "solid BaB₄O₇ from the Materials Project", "solid Ba₃(PO₄)₂ from the Materials Project"]}, "unpaired_electrons": {"+2": 0, "+1": null, "0": 0, "-1": 1, "-2": 0}}, "ground_state": {"method": "r²SCAN", "program": "our DFT code", "energy_above_hull_meV_per_atom": 0, "magnetic_order": "none"}, "notes_on_the_results": {"notes": ["Aligned by the mean electrostatic potential, HSE06's valence-band top lies 0.85 eV below r²SCAN's, and its conduction-band bottom 0.31 eV above r²SCAN's, whose gap is 6.37 eV with the supercell's settings. Unless it is said below, a deep level stays put while those edges move, so its depth changes by that edge's shift.", "The formation energies and levels are from single points in our DFT code with r²SCAN, at the same k-point, on the structures that VASP relaxed: the perfect cell's and the defect's at charges of +2, +1, 0, −1 and −2. The elements' energies are our DFT code's too, as the chemical potentials are. The structures, the spins, the orbitals that decide which states count and the relaxation that follows a capture are VASP's. So are r²SCAN's own gap and band edges above.", "At a charge of −2, it has 1 B at 1.52 Å and 1 P at 1.63 Å, where O had 1 B at 1.52 Å and 1 P at 1.59 Å. At a charge of −1, with one unpaired electron and 65% of the atoms' spin on one C, it has 1 B at 1.57 Å and 1 P at 1.69 Å, where O had 1 B at 1.52 Å and 1 P at 1.59 Å. At a charge of +1, with one unpaired electron and 58% of the atoms' spin on one C, it has 1 O at 1.39 Å, 1 B at 1.53 Å and 1 P at 1.78 Å, where O had 1 B at 1.52 Å and 1 P at 1.59 Å, and lies 1.0 Å off the site. At a charge of +2, it has 1 O at 1.27 Å and 1 B at 1.56 Å, where O had 1 B at 1.52 Å and 1 P at 1.59 Å (of which 1 P is now 1.83 Å away), and lies 1.0 Å off the site.", "The closed shell at a charge of 0 came out unstable beside a stable open one, from whose structure it wasn't started. So a lower form or spin of it may have been missed, and its energy and levels aren't settled. That charge may be the lowest in mid-gap, so the energy there isn't settled.", "These numbers aren't settled, and are only for information. With the Fermi level at the valence-band top, the formation energy came out at 4.76 eV at a charge of 0. In mid-gap the formation energy came out at 3.80 eV.", "O₂ is taken as no richer than at 1000 K and 1 bar, and all else is at 0 K. With the Fermi level near enough to the valence-band top, or less than 1.31 eV below the conduction-band bottom, its energy is below zero, so it would form until it had pushed the Fermi level back.", "Only the nearest neighbours are listed, so longer bonds may be left out. HSE06 often makes so wide a gap too narrow, by a few tenths of an eV or, in the widest, by over 2 eV, so levels may lie further from one edge or both than is given, and one just inside the true gap may be missed. The edges' error also passes into the formation energies of charged states, and of those with a shallow or localised carrier.", "With two or more holes, this defect may have a lower structure than the search found, since the atoms around it can then bond or move in more ways than were tried. So the values that this is likeliest to change aren't given, and the others are for the structures that were found."]}, "run_times": {"this_property": ["Our DFT code, r²SCAN single point (24 atoms, 48 k-points): 18 s on 4 vCPUs (Intel Xeon Platinum 8375C).", "Our DFT code, HSE06 single point (24 atoms, 18 k-points): 37 s on 16 vCPUs (AMD EPYC).", "Our DFT code, r²SCAN single point with band energies (24 atoms, 80 k-points, bands at 4 k-points): 21 s on 4 vCPUs (Intel Xeon 6975P-C).", "Our DFT code, r²SCAN DFPT Γ-point phonons, permittivity and Born charges with their ground state (24 atoms, 48 k-points, further k-points of its own for the field's response): 55 s on 16 vCPUs (AMD EPYC).", "pydefect, finite-size charge corrections, 20 runs: 2 to 3 s each on 4 vCPUs, summing to 56 s.", "Our DFT code, r²SCAN single point, 6 runs (72 atoms, 1 k-point): from 18 s to 45 s (spin-polarised, charged cell) on 4 vCPUs (Intel Xeon), summing to 3.0 min.", "Its runs, timed or not, include those on the perfect crystal, and any on an element, but not those behind its hull of competing phases."]}}